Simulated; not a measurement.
{"formula": "AgMgF3", "space_group": "Pnma", "property": "spin–orbit splittings at the band edges", "method": {"name": "r²SCAN with spin–orbit coupling", "program": "dft", "known_error": "In our tests on 11 semiconductors with no atom heavier than tellurium, r²SCAN's split-off energies were typically 5% under the measured ones (in Carrier and Wei, arXiv:cond-mat/0403409), while its gaps are usually too narrow, and its spin splittings have had only one test against measurement (Sakano et al., arXiv:1205.3005)."}, "notes": ["The bands, and so the gap, were made self-consistent with spin–orbit coupling, with no atom moved.", "The crystal has an inversion, which with time reversal keeps every level twofold, so no band's spins are split.", "The remaining notes are on the crystal's structure and ground state.", "r²SCAN puts Cu's and Ag's filled d levels too high, so such a compound's gap is typically 1 to 2 eV too narrow, and can close."], "caution": "Some of these results are doubtful; see the notes after them.", "structure": {"cell": {"a": 5.539, "b": 7.773, "c": 5.53}, "sites": [["Ag", "4c", 0.015, 0.25, 0.5044], ["Mg", "4a", 0, 0, 0], ["F", "4c", 0.4925, 0.25, 0.4299], ["F", "8d", 0.2307, 0.5364, 0.2694]], "relaxed_in": "r²SCAN", "starting_structure": "a calculated one from the Alexandria database"}, "values": {"r²SCAN_gap_without_the_coupling_eV": 2.75, "r²SCAN_gap_with_the_coupling_eV": 2.6, "valence_top_at": "Γ", "conduction_bottom_at": "Γ", "valence_spin_splitting_meV": 0, "valence_spin_splitting_coefficient_α_eV_Å": 0, "conduction_spin_splitting_meV": 0, "conduction_spin_splitting_coefficient_α_eV_Å": 0}, "ground_state": {"method": "r²SCAN", "program": "dft", "energy_above_hull_meV_per_atom": 0, "magnetic_order": "none"}, "notes_on_the_results": {"notes": ["Without the coupling, the valence edge at Γ has three levels within 60 meV. With it, the second pair of levels there lies 54 meV lower than the first, and the third 147 meV lower. The closest fit to one threefold level has a split-off energy of 112 meV. That doesn't count as a value, since without the coupling another level lies only 7.0 meV beyond them, and may be among those pairs.", "Without the coupling, the conduction edge isn't a threefold level that lies clear of the other bands, so it gets no split-off energy."]}, "run_times": {"this_property": ["r²SCAN+SOC single point with band energies (20 atoms, 36 k-points, with a search for the band edges over many further k-points): 12 s on 16 vCPUs (AMD EPYC)."]}}